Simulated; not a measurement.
{"formula": "Rb3TeF7", "space_group": "P4/mbm", "property": "electric field gradients and quadrupole couplings", "method": {"name": "r²SCAN", "program": "dft", "known_error": "In our tests on 74 crystals, 83 quadrupole couplings of various elements lay typically 10% from the measured ones, and within 25% four times in five, though small ones can be far off."}, "notes": ["The gradients are for atoms at rest. Vzz is the tensor's principal value of largest size. A coupling is the size of eQVzz/h, for the isotope's tabulated quadrupole moment Q (Stone, IAEA, INDC(NDS)-0833, 2021). A site's number counts its element's sites in the structure's order.", "Spin–orbit coupling is left out, which can move the gradients at and beside Te. In our tests it moved some heavy elements' by next to nothing, and Bi's in Bi₂Se₃ by over half.", "The remaining notes are on the crystal's structure and ground state.", "The gap of a halide in r²SCAN is typically 25 to 35% too narrow, by our tests.", "With spin–orbit coupling a gap in r²SCAN is usually too narrow, so it needn't be nearer the real one than the gap without."], "structure": {"cell": {"a": 8.278, "c": 6.222}, "sites": [["Rb", "2a", 0, 0, 0], ["Rb", "4h", 0.189, 0.689, 0.5], ["Te", "2d", 0, 0.5, 0], ["F", "2b", 0, 0, 0.5], ["F", "4g", 0.1773, 0.6773, 0], ["F", "8k", 0.382, 0.882, 0.2483]], "relaxed_in": "r²SCAN", "starting_structure": "a calculated one from the Alexandria database"}, "values": {"sites": {"Rb1": {"Vzz_1e21_V_per_m2": -2.3, "asymmetry": 0.0, "Vzz_axis": "along c (towards a neighbouring F)", "isotope": "87Rb", "quadrupole_coupling_size_MHz": 7.41, "highest_NQR_line_MHz": 3.71}, "Rb2": {"Vzz_1e21_V_per_m2": 2.46, "asymmetry": 0.39, "Vzz_axis": "along c", "isotope": "87Rb", "quadrupole_coupling_size_MHz": 7.95, "highest_NQR_line_MHz": 4.08}, "Te": {"Vzz_1e21_V_per_m2": 2.08, "asymmetry": 0.56}, "F1": {"Vzz_1e21_V_per_m2": 0.78, "asymmetry": 0.0}, "F2": {"Vzz_1e21_V_per_m2": 7.48, "asymmetry": 0.18}, "F3": {"Vzz_1e21_V_per_m2": 8.42, "asymmetry": 0.19}}}, "ground_state": {"method": "r²SCAN", "program": "dft", "energy_above_hull_meV_per_atom": 57, "magnetic_order": "none"}, "run_times": {"this_property": ["r²SCAN single point with electric field gradients (22 atoms, 96 k-points): 53 s on 4 vCPUs (Intel Xeon)."]}}